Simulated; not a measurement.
{"formula": "Zn2Sn2As3P", "space_group": "C2", "property": "point defect", "of": {"defect": "Sn vacancy"}, "method": {"name": "HSE06 supercell at one k-point, with the atoms held where r²SCAN+rVV10 left them after a search in PBEsol, and corrected for its size", "program": "VASP 6.6.1, with our DFT code for the band gap and the permittivities, and pydefect 0.10.1 for the correction", "known_error": "This sort of defect wasn't checked systematically, but donors' levels deeper than 0.1 eV were 0.3 eV from measured ones on average, and anion vacancies' 0.5 eV."}, "notes": ["Charges from +2 to −4 were calculated, in a supercell of 48 atoms whose images lie 10.8 Å apart. There, at one mean-value k-point, away from Γ, VASP relaxed 56 defect structures with PBEsol, and then, with r²SCAN+rVV10, the best at each charge that the defect held. A relaxation stops, often at its first step in the second functional, once it is predicted to gain under 4 meV more in the first or 8 meV in the second, and that gain is counted. One that runs out of steps may have up to 50 meV left. The size correction (after Kumagai and Oba) uses a static permittivity of 14.5 to 15.1 by axis.", "At a charge of −2 or above, the vacancy's holes can bond the anions around it in many ways. So further starting structures brought those anions together, or moved one towards the empty site. The most promising new structures, if any, were also relaxed in r²SCAN+rVV10, and count where it finds them clearly lower. A still lower one isn't ruled out."], "caution": "Some of these results are doubtful; see the notes after them.", "structure": {"cell": {"a": 12.968, "b": 5.792, "c": 5.775, "beta": 116.44}, "sites": [["Zn", "4c", 0.1206, 0, 0.8604], ["Sn", "4c", 0.1244, 0.4877, 0.3776], ["As", "2a", 0, 0.7662, 0], ["As", "4c", 0.2499, 0.7416, 0.7769], ["P", "2b", 0, 0.2252, 0.5]], "relaxed_in": "r²SCAN+rVV10", "starting_structure": "a calculated one from the Open Quantum Materials Database"}, "values": {"host_band_gap_eV": 0.97, "stable_charges": [0], "transition_levels": []}, "ground_state": {"method": "r²SCAN+rVV10", "program": "our DFT code", "energy_above_hull_meV_per_atom": 2, "magnetic_order": "none"}, "notes_on_the_results": {"notes": ["VASP then ran HSE06 on four of the defect's structures and on the perfect cell, with the atoms held. Those are the states that were stable in r²SCAN or might become so, and the hybrid hasn't tested any other charge. The valence-band top is the perfect cell's highest level, moved by r²SCAN's step from its k-point to the true top, and the gap of 1.0 eV is HSE06's by our DFT code. These values leave out spin–orbit coupling, which narrows the ground state's gap by 0.07 eV.", "The defect is neutral at every Fermi level, with no level found in the gap. No positive state was found to be stable in the gap (though the crossing (+2/0) lies only 0.01 eV inside the valence band). No negative state was found to be stable in the gap.", "Counting from the valence-band top, the study from r²SCAN+rVV10's energies, in the same gap, has no level in the gap.", "At a charge of 0, one As atom nearby moves 2.5 Å, into the empty site, and then has 1 P at 2.39 Å and 2 As at 2.51 Å.", "At a charge of 0 it has in effect become As on Sn's site beside a vacancy of As. No barrier to that change was calculated, so a plain vacancy may persist, with other levels. Only the nearest neighbours are listed, so longer bonds may be left out.", "The remaining notes are on the crystal's structure and ground state.", "At its size, the gap in r²SCAN+rVV10 is typically 20 to 40% too narrow, by our tests, and can be under half the real one."]}, "run_times": {"this_property": ["Our DFT code, r²SCAN single point, 2 runs (8 atoms): 11 s (48 k-points) and 22 s (200 k-points) on 4 vCPUs (AMD EPYC).", "Our DFT code, r²SCAN single point with band energies (8 atoms, 135 k-points, bands at 172 k-points): 15 s on 16 vCPUs (AMD EPYC).", "Our DFT code, r²SCAN single point with band energies, 2 runs (8 atoms): 12 s (5×5×5 k-mesh, bands at 4 k-points) and 19 s (135 k-points, bands at 5 k-points) on 4 vCPUs (AMD EPYC).", "Our DFT code, HSE06 single point with band energies (8 atoms, 75 k-points, bands at 3 k-points): 1.9 min on 16 vCPUs (AMD EPYC).", "Our DFT code, r²SCAN DFPT Γ-point phonons, permittivity and Born charges with their ground state (8 atoms, 200 k-points, further k-points of its own for the field's response): 3.7 min on 16 vCPUs (AMD EPYC).", "pydefect, finite-size charge corrections, 56 runs: 2 to 4 s each on 4 vCPUs, summing to 2.3 min.", "Its runs, timed or not, include those on the perfect crystal, and the semilocal search for the defect's structures."]}}